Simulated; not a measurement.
{"formula": "Ti3Pt5", "space_group": "Ibam", "property": "surface energy and work function", "of": {"face": "(0 1 0)", "termination": "half a plane of Pt, with half a plane of Pt at 0.15 Å and Ti at 1.22 Å beneath it as cut"}, "method": {"name": "r²SCAN on a slab", "program": "our DFT code", "known_error": "In our r²SCAN tests, work functions were 0.2 eV too low on average and up to 0.7 (37 faces of 16 crystals), and five elements' mean surface energies within 21% of measurement; compounds' are untested."}, "notes": ["The surface stress is rough: in our test on one face of a metal, it went from 0.8 to 1.9 N/m with the mesh and the thickness.", "The cut isn't flat, but goes round some atoms.", "The cut breaks 31.3 Ti–Pt (2.65 to 2.81 Å) and 22.3 Pt–Pt (2.81 to 3.09 Å) bonds per nm², for the two new faces together.", "The slab is bare and stoichiometric. A learned potential (PET-OMat) chose its cut and starting positions, from which r²SCAN relaxed it. A reconstruction may have been missed, and no other thickness was tried.", "The values leave out spin–orbit coupling."], "structure": {"cell": {"a": 5.449, "b": 10.984, "c": 8.221}, "sites": [["Ti", "4a", 0, 0, 0.25], ["Ti", "8j", 0.208, 0.3544, 0], ["Pt", "4b", 0.5, 0, 0.25], ["Pt", "8g", 0, 0.243, 0.25], ["Pt", "8j", 0.2112, 0.103, 0]], "relaxed_in": "r²SCAN", "starting_structure": "a calculated one from the Materials Project", "slab": {"atoms": 32, "thickness_A": 11.0, "surface_cell": {"a": 5.45, "b": 8.22, "gamma": 90.0}}}, "values": {"surface_energy_J_per_m2": 2.24, "work_function_eV": 4.55, "tensile_surface_stress_averaged_over_directions_N_per_m": 0.3, "outer_atoms_move_out_from_slab_middle_A": {"Pt": -0.2}}, "ground_state": {"method": "r²SCAN", "program": "our DFT code", "energy_above_hull_meV_per_atom": 0, "magnetic_order": "none"}, "notes_on_the_results": {"notes": ["The remaining notes are on the crystal's structure and ground state.", "An estimate puts this formula's other structure higher. It rests on a stored DFT result in VASP's r²SCAN+rVV10, shifted by a fit to the scale of our DFT code's r²SCAN. Only the shift depends on a structure that a learned potential relaxed."]}, "run_times": {"this_property": ["The learned potential PET-OMat, first guess at the structure, which DFT may not use (16 atoms): 7 s on 4 vCPUs (AMD EPYC).", "The learned potential PET-OMat, screening and relaxations of candidate slabs, 4 runs (at most 112 atoms): from 56 s (1 face) to 2.9 min (14 faces) on 16 vCPUs, summing to 6.7 min.", "Our DFT code, r²SCAN relaxation in a fixed cell, 3 runs (cell with vacuum, 6 steps): from 45 s (32 atoms, 35 k-points) to 1.9 min (64 atoms, 21 k-points) on 16 vCPUs (AMD EPYC), summing to 4.0 min.", "Our DFT code, r²SCAN single point, 6 runs: from 33 s (16 atoms, 960 k-points) to 1.7 min (64 atoms, 40 k-points, cell with vacuum) on 16 vCPUs (AMD EPYC), summing to 6.6 min.", "Together these used 4.6 vCPU-hours.", "These runs were for 3 cuts of its faces together."]}}